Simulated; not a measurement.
{"material": "TiN(001) on BaO-ended BaZrO₃(001) (cubic perovskite structure)", "family": "metal films on oxides and halides", "design": {"metal": "TiN(001)", "substrate": "BaZrO3(001):BaO"}, "interface": "TiN(001) on BaO-ended BaZrO₃(001) (cubic perovskite structure)", "metal_structure": "rock salt", "model": "A clean film on a clean face, at 0 K. It is strained to a common cell with at least six of its atoms to a layer, and never to a smaller one or a multiple of that, even where the two lattices match, so it usually meets the face at many different sites. The work of adhesion is the work to part them, or twice the metal's surface energy if that is less. The contact angle follows from it by the Young–Dupré equation.", "method": "r²SCAN+rVV10 with PAW at 450 eV, in the DFT code. The learned potential PET-MAD searched for the face's reconstruction and the film's placing, and DFT relaxed the lowest that it found, with the ceramic's lower half held and the film's outer layers rigid. There is no dipole correction. Each material's crystal and surface energy, and an insulator's band edges, were calculated once beforehand, and aren't among this design's timed runs.", "check_against_measurements": {"summary": "The work of adhesion was compared with published wetting, mostly read at second hand (Harding 1970, Ogino 1973, Li 1992, Gladkikh 2015, and others). Nearly all is of liquid drops, whose works were divided by 0.78, the median ratio of the liquids' measured tensions to the calculated surface energies. On 46 pairs, changes were 0.73 J/m² off, against 0.84 for predicting none, but changes of substrate alone were no better than predicting none, and Fe, Co and Ni on silica came out about 1 J/m² too low. So the least change is supported only for a change of metal. A single contact angle, fitted to all pairs, does better, at 0.60. Pairs that reacted in the laboratory were left out, though some are allowed here, such as Ti on MgO. The angle was not scored, and the height and the barrier are unchecked. Three pairs that were found later, on Y₂O₃ and BaTiO₃, were missed by 0.4 to 0.6 J/m², and leave those figures nearly as they are. Only 16 of the listed crystals were compared, so the rest are unchecked, as are films of Sb, Bi and compounds.", "properties": {"work of adhesion": {"bar": "missed, with an error in a change of 0.73 J/m² where at most 0.45 was allowed, and 73% of signs right where 80% were needed", "least_change_taken_as_resolved": "0.8 J/m²"}}, "failed": {"a work of adhesion's change between two substrates": "an error in a change of 0.68 J/m², against a bar of 0.45 and 0.60 for predicting no change"}}, "warnings": ["The film is perfectly ordered, and none of its elements is let gather at a face. Its contact angle is only formal."], "work_of_adhesion_J_per_m2": 0.65, "work_to_part_J_per_m2": 0.65, "work_to_part_before_sides_relax_J_per_m2": 1.21, "work_to_part_by_PET_MAD_J_per_m2": 0.45, "given_back_as_sides_relax_J_per_m2": {"film": 0.35, "ceramic": 0.21}, "contact_angle_degrees": 129, "metal_surface_energy_J_per_m2": 1.78, "ceramic_surface_energy_mean_of_both_faces_J_per_m2": 1.36, "first_layer_above_highest_ceramic_atom_angstrom": 2.45, "first_layer_to_nearest_ceramic_atom": {"N–Ba": {"least_angstrom": 3.0, "mean_angstrom": 3.38, "film_atoms": 10, "film_atoms_near_the_least": 4, "near_means_within_angstrom": 0.35}, "N–O": {"least_angstrom": 3.11, "mean_angstrom": 3.2, "film_atoms": 10, "film_atoms_near_the_least": 9, "near_means_within_angstrom": 0.35}, "N–Zr": {"least_angstrom": 5.01, "mean_angstrom": 5.2, "film_atoms": 10, "film_atoms_near_the_least": 8, "near_means_within_angstrom": 0.35}, "Ti–Ba": {"least_angstrom": 3.26, "mean_angstrom": 3.53, "film_atoms": 10, "film_atoms_near_the_least": 7, "near_means_within_angstrom": 0.35}, "Ti–O": {"least_angstrom": 1.87, "mean_angstrom": 3.36, "film_atoms": 10, "film_atoms_near_the_least": 1, "near_means_within_angstrom": 0.35}, "Ti–Zr": {"least_angstrom": 4.46, "mean_angstrom": 5.27, "film_atoms": 10, "film_atoms_near_the_least": 1, "near_means_within_angstrom": 0.35}}, "in_the_top_angstrom_of_a_cell_of_the_bare_face": "1 O and 1 Ba", "area_angstrom2": 87.9, "film_principal_strains": [-0.0075, -0.0075], "angle_as_laid_between_film_shortest_in_plane_bond_and_face_shortest_repeat_degrees": 36.9, "k_mesh": [3, 3, 1], "electron_barrier_with_HSE06_edges_eV": 1.02, "ceramic_HSE06_gap_on_its_mesh_eV": 4.71, "barrier_range_over_the_middle_atoms_eV": 1.27, "barrier_definition": "The bulk's HSE06 conduction edge, lined up on the electrostatic potential at the slab's middle atoms, less the slab's r²SCAN+rVV10 Fermi level. The range is the span of those atoms' line-ups. That span is between single sites of a thin, relaxed slab, and isn't the mean's error. In 173 test designs the innermost atoms alone moved the mean by at most about 0.25 eV.", "bulk_HSE06_and_r2SCAN_edges_seconds_on_16_CPUs": 10, "structure_relaxed_by_PET_MAD": {"cell_angstrom": [[4.193, 8.387, 0.0], [-8.387, 4.193, 0.0], [0.0, 0.0, 26.536]], "elements": ["Ba", "Ba", "Ba", "Ba", "Ba", "O", "O", "O", "O", "O", "Zr", "Zr", "Zr", "Zr", "Zr", "O", "O", "O", "O", "O", "O", "O", "O", "O", "O", "Ba", "Ba", "Ba", "Ba", "Ba", "O", "O", "O", "O", "O", "Zr", "Zr", "Zr", "Zr", "Zr", "O", "O", "O", "O", "O", "O", "O", "O", "O", "O", "Ti", "Ti", "Ti", "Ti", "Ti", "Ti", "Ti", "Ti", "Ti", "Ti", "N", "N", "N", "N", "N", "N", "N", "N", "N", "N", "Ti", "Ti", "Ti", "Ti", "Ti", "Ti", "Ti", "Ti", "Ti", "Ti", "N", "N", "N", "N", "N", "N", "N", "N", "N", "N", "Ti", "Ti", "Ti", "Ti", "Ti", "Ti", "Ti", "Ti", "Ti", "Ti", "N", "N", "N", "N", "N", "N", "N", "N", "N", "N", "Ti", "Ti", "Ti", "Ti", "Ti", "Ti", "Ti", "Ti", "Ti", "Ti", "N", "N", "N", "N", "N", "N", "N", "N", "N", "N"], "positions_angstrom": [[-4.2, 4.166, 11.598], [-4.25, 8.38, 11.603], [0.046, -0.004, 11.579], [0.018, 4.169, 11.601], [0.012, 8.419, 11.607], [-2.211, 2.201, 11.692], [-2.068, 6.211, 12.237], [-1.982, 10.505, 11.68], [-6.247, 6.376, 11.68], [2.026, 6.146, 11.686], [-2.108, 2.095, 9.688], [-2.093, 6.286, 9.521], [-2.084, 10.482, 9.682], [-6.292, 6.298, 9.674], [2.094, 6.276, 9.69], [-4.19, 2.072, 9.553], [-4.142, 6.291, 9.726], [-4.193, 10.48, 9.696], [-0.0, 2.077, 9.686], [-0.049, 6.301, 9.71], [-2.092, 4.24, 9.691], [-2.101, 8.335, 9.76], [-6.296, 4.193, 9.656], [2.1, 4.188, 9.552], [2.11, 8.385, 9.72], [-4.193, 4.193, 7.491], [-4.193, 8.387, 7.491], [0.0, 0.0, 7.491], [0.0, 4.193, 7.491], [0.0, 8.387, 7.491], [-2.097, 2.097, 7.491], [-2.097, 6.29, 7.491], [-2.097, 10.483, 7.491], [-6.29, 6.29, 7.491], [2.097, 6.29, 7.491], [-2.096, 2.097, 5.516], [-2.096, 6.29, 5.516], [-2.096, 10.483, 5.516], [-6.29, 6.29, 5.516], [2.097, 6.29, 5.516], [-0.0, 10.483, 5.502], [-4.194, 6.29, 5.502], [-4.194, 10.483, 5.502], [-0.0, 2.097, 5.502], [-0.0, 6.29, 5.502], [-2.097, 4.193, 5.5], [-2.097, 8.386, 5.5], [-6.29, 4.193, 5.5], [2.096, 4.193, 5.5], [2.096, 8.386, 5.5], [-0.826, 14.948, 14.774], [-1.242, 12.006, 14.832], [-1.65, 9.119, 14.795], [2.135, 14.565, 14.078], [-3.712, 15.357, 14.83], [-4.148, 12.442, 14.896], [-4.581, 9.538, 14.85], [1.739, 11.574, 14.75], [-7.058, 12.876, 14.844], [-3.278, 18.339, 14.772], [0.455, 13.279, 14.513], [0.041, 10.346, 14.59], [-0.366, 7.428, 14.527], [-4.977, 17.057, 14.516], [-2.486, 13.683, 14.637], [-2.912, 10.781, 14.657], [0.872, 16.234, 14.528], [-5.386, 14.106, 14.635], [-5.808, 11.208, 14.652], [-2.05, 16.645, 14.59], [0.9, 16.185, 16.772], [0.498, 13.304, 16.756], [0.047, 10.354, 16.796], [-0.41, 7.392, 16.771], [-2.057, 16.639, 16.797], [-2.453, 13.712, 16.83], [-2.884, 10.752, 16.84], [-5.012, 17.091, 16.758], [-5.416, 14.148, 16.829], [-5.848, 11.181, 16.84], [-0.784, 14.961, 16.772], [-1.205, 12.029, 16.803], [-1.631, 9.081, 16.783], [2.141, 14.542, 16.745], [-3.732, 15.388, 16.801], [-4.149, 12.447, 16.844], [-4.566, 9.503, 16.812], [1.722, 11.618, 16.762], [-7.09, 12.864, 16.809], [-3.321, 18.315, 16.773], [-0.794, 14.963, 18.923], [-1.213, 12.028, 18.923], [-1.632, 9.093, 18.923], [2.142, 14.544, 18.923], [-3.729, 15.382, 18.923], [-4.148, 12.447, 18.923], [-4.568, 9.512, 18.923], [1.722, 11.609, 18.923], [-7.084, 12.867, 18.923], [-3.31, 18.318, 18.923], [0.464, 13.286, 18.924], [0.045, 10.351, 18.924], [-0.374, 7.415, 18.924], [-4.987, 17.06, 18.924], [-2.471, 13.705, 18.924], [-2.89, 10.77, 18.924], [0.884, 16.221, 18.924], [-5.406, 14.125, 18.924], [-5.826, 11.189, 18.924], [-2.052, 16.64, 18.924], [0.884, 16.221, 21.036], [0.464, 13.286, 21.036], [0.045, 10.351, 21.036], [-0.374, 7.415, 21.036], [-2.052, 16.64, 21.036], [-2.471, 13.705, 21.036], [-2.89, 10.77, 21.036], [-4.987, 17.06, 21.036], [-5.406, 14.124, 21.036], [-5.826, 11.189, 21.036], [-0.794, 14.963, 21.036], [-1.213, 12.028, 21.036], [-1.632, 9.093, 21.036], [2.142, 14.544, 21.036], [-3.729, 15.382, 21.036], [-4.148, 12.447, 21.036], [-4.568, 9.512, 21.036], [1.722, 11.609, 21.036], [-7.084, 12.867, 21.036], [-3.31, 18.318, 21.036]]}, "structure_relaxed_by_DFT": {"cell_angstrom": [[4.193, 8.387, 0.0], [-8.387, 4.193, 0.0], [0.0, 0.0, 26.536]], "elements": ["Ba", "Ba", "Ba", "Ba", "Ba", "O", "O", "O", "O", "O", "Zr", "Zr", "Zr", "Zr", "Zr", "O", "O", "O", "O", "O", "O", "O", "O", "O", "O", "Ba", "Ba", "Ba", "Ba", "Ba", "O", "O", "O", "O", "O", "Zr", "Zr", "Zr", "Zr", "Zr", "O", "O", "O", "O", "O", "O", "O", "O", "O", "O", "Ti", "Ti", "Ti", "Ti", "Ti", "Ti", "Ti", "Ti", "Ti", "Ti", "N", "N", "N", "N", "N", "N", "N", "N", "N", "N", "Ti", "Ti", "Ti", "Ti", "Ti", "Ti", "Ti", "Ti", "Ti", "Ti", "N", "N", "N", "N", "N", "N", "N", "N", "N", "N", "Ti", "Ti", "Ti", "Ti", "Ti", "Ti", "Ti", "Ti", "Ti", "Ti", "N", "N", "N", "N", "N", "N", "N", "N", "N", "N", "Ti", "Ti", "Ti", "Ti", "Ti", "Ti", "Ti", "Ti", "Ti", "Ti", "N", "N", "N", "N", "N", "N", "N", "N", "N", "N"], "positions_angstrom": [[-4.189, 4.156, 11.608], [-4.251, 8.372, 11.618], [0.04, 0.019, 11.592], [0.022, 4.178, 11.608], [0.006, 8.423, 11.62], [-2.21, 2.188, 11.681], [-2.069, 6.216, 12.156], [-1.96, 10.492, 11.673], [-6.264, 6.381, 11.672], [2.019, 6.136, 11.678], [-2.108, 2.092, 9.683], [-2.092, 6.284, 9.561], [-2.085, 10.485, 9.684], [-6.292, 6.298, 9.672], [2.1, 6.276, 9.691], [-4.19, 2.081, 9.529], [-4.152, 6.287, 9.703], [-4.192, 10.488, 9.68], [-0.002, 2.08, 9.658], [-0.041, 6.303, 9.679], [-2.091, 4.232, 9.665], [-2.107, 8.343, 9.727], [-6.299, 4.195, 9.637], [2.104, 4.188, 9.529], [2.11, 8.384, 9.693], [-4.193, 4.193, 7.491], [-4.193, 8.387, 7.491], [0.0, 0.0, 7.491], [0.0, 4.193, 7.491], [0.0, 8.387, 7.491], [-2.097, 2.097, 7.491], [-2.097, 6.29, 7.491], [-2.097, 10.483, 7.491], [-6.29, 6.29, 7.491], [2.097, 6.29, 7.491], [-2.096, 2.097, 5.516], [-2.096, 6.29, 5.516], [-2.096, 10.483, 5.516], [-6.29, 6.29, 5.516], [2.097, 6.29, 5.516], [-0.0, 10.483, 5.502], [-4.194, 6.29, 5.502], [-4.194, 10.483, 5.502], [-0.0, 2.097, 5.502], [-0.0, 6.29, 5.502], [-2.097, 4.193, 5.5], [-2.097, 8.386, 5.5], [-6.29, 4.193, 5.5], [2.096, 4.193, 5.5], [2.096, 8.386, 5.5], [-0.817, 14.945, 14.696], [-1.263, 11.992, 14.761], [-1.658, 9.114, 14.716], [2.132, 14.571, 14.024], [-3.696, 15.339, 14.756], [-4.15, 12.444, 14.845], [-4.595, 9.559, 14.783], [1.746, 11.587, 14.669], [-7.042, 12.891, 14.775], [-3.289, 18.349, 14.693], [0.468, 13.283, 14.477], [0.04, 10.346, 14.548], [-0.382, 7.431, 14.489], [-4.98, 17.073, 14.475], [-2.484, 13.681, 14.601], [-2.916, 10.779, 14.624], [0.871, 16.224, 14.491], [-5.384, 14.108, 14.598], [-5.812, 11.211, 14.622], [-2.051, 16.647, 14.55], [0.898, 16.177, 16.699], [0.507, 13.303, 16.678], [0.049, 10.357, 16.73], [-0.418, 7.396, 16.697], [-2.058, 16.641, 16.732], [-2.442, 13.712, 16.76], [-2.885, 10.746, 16.772], [-5.009, 17.103, 16.676], [-5.41, 14.161, 16.758], [-5.857, 11.188, 16.77], [-0.788, 14.961, 16.716], [-1.202, 12.032, 16.742], [-1.636, 9.086, 16.723], [2.139, 14.545, 16.703], [-3.732, 15.395, 16.739], [-4.15, 12.45, 16.786], [-4.569, 9.504, 16.751], [1.725, 11.619, 16.706], [-7.094, 12.869, 16.747], [-3.32, 18.322, 16.715], [-0.795, 14.965, 18.86], [-1.214, 12.03, 18.86], [-1.634, 9.095, 18.86], [2.14, 14.546, 18.86], [-3.73, 15.384, 18.86], [-4.149, 12.449, 18.86], [-4.569, 9.514, 18.86], [1.721, 11.611, 18.86], [-7.085, 12.869, 18.86], [-3.311, 18.32, 18.86], [0.463, 13.288, 18.86], [0.044, 10.353, 18.86], [-0.376, 7.417, 18.86], [-4.988, 17.062, 18.86], [-2.472, 13.707, 18.86], [-2.892, 10.772, 18.86], [0.882, 16.223, 18.86], [-5.407, 14.127, 18.86], [-5.827, 11.191, 18.86], [-2.053, 16.642, 18.86], [0.882, 16.223, 20.972], [0.463, 13.288, 20.972], [0.044, 10.353, 20.972], [-0.376, 7.417, 20.972], [-2.053, 16.642, 20.972], [-2.472, 13.707, 20.972], [-2.892, 10.772, 20.972], [-4.988, 17.062, 20.972], [-5.407, 14.126, 20.972], [-5.827, 11.191, 20.972], [-0.795, 14.965, 20.972], [-1.214, 12.03, 20.972], [-1.634, 9.095, 20.972], [2.14, 14.546, 20.972], [-3.73, 15.384, 20.972], [-4.149, 12.449, 20.972], [-4.569, 9.514, 20.972], [1.721, 11.611, 20.972], [-7.085, 12.869, 20.972], [-3.311, 18.32, 20.972]]}, "notes_on_the_results": {"warnings": ["The ceramic's top, from which the height is taken, is at its highest O, and 0.46 Å above the bare face's. Of the atoms in its outer 1 Å, 1 of 5 O has risen by 0.46 Å. The rest have kept their heights within 0.1 Å."]}, "run_times": ["search of a film's placings with PET-MAD (130 atoms): 114 s on 16 vCPUs (AMD EPYC).", "r²SCAN+rVV10 relaxation of a slab, 5 runs (50 to 130 atoms): 49 to 510 s each on 16 vCPUs (AMD EPYC).", "r²SCAN+rVV10 levels of a slab (130 atoms): 75 s on 16 vCPUs (AMD EPYC)."]}